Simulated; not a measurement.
{"formula": "RhPt3", "space_group": "P4/mmm", "property": "Bader charges", "method": {"name": "r²SCAN, with Bader's analysis of the density", "program": "our DFT code", "known_error": "In our tests on over 100 crystals, our DFT code's and VASP's mean charges of an element differed by 0.01 e in the median, and by about 0.3 e at most, in perchlorates, where our DFT code's match a calculation with all the electrons."}, "notes": ["Sites are numbered by element in the order of the structure's list, and are given only where an element's atoms differ by 0.05 e or more.", "A Bader charge is not an oxidation state: in a salt it's usually smaller, and in an alloy it also counts how the atoms share the space.", "Our own script averages the atoms' charges, and gives any maximum of the density on a bond between two like atoms of a non-metal or metalloid to those atoms.", "Electrons between the atoms, as in an electride, count as an atom's unless the density has a maximum there.", "The values leave out spin–orbit coupling.", "The remaining notes are on the crystal's structure and ground state.", "The magnetic orders were compared without spin–orbit coupling, which is strong on Rh, and can change which is lowest.", "r²SCAN can give a metal moments that are too large, or that the real one lacks, and can choose the wrong order."], "structure": {"cell": {"a": 2.759, "c": 7.88}, "sites": [["Rh", "1a", 0, 0, 0], ["Pt", "1b", 0, 0, 0.5], ["Pt", "2h", 0.5, 0.5, 0.2428]], "relaxed_in": "r²SCAN", "starting_structure": "a calculated one from the Alexandria database"}, "values": {"mean_charges_e": {"Rh": 0.26, "Pt": -0.09}, "charges_of_unlike_sites_e": {"Pt1": -0.04, "Pt2": -0.11}, "mean_basin_volumes_Å3": {"Rh": 13.4, "Pt": 15.5}}, "ground_state": {"method": "r²SCAN", "program": "our DFT code", "energy_above_hull_meV_per_atom": 0, "magnetic_order": "ferromagnetic"}, "run_times": {"this_property": ["Our DFT code, r²SCAN single point with Bader charges (4 atoms, 3,468 k-points, spin-polarised): 2.9 min on 4 vCPUs (Intel Xeon)."]}}